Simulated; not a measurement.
{"formula": "La4Si2O7S3", "space_group": "I4_1/amd", "property": "large polarons", "method": {"name": "r²SCAN, by Fröhlich's model and Feynman's solution of it, from the band masses, the Born charges and the vibrations at Γ", "program": "dft", "known_error": "In our tests on six simple semiconductors and halides, the electrons' coupling lay within 20% of the value that follows from measurements in five (listed by Devreese, arXiv:cond-mat/0004497) and was half of it in CuCl (whose measured phonon we took from memory), and holes, edges of d or f bands and compounds of Pb, Bi or Po weren't tested."}, "notes": ["Masses are in electron masses, at the polar phonons' energy from each band edge, and α is the Fröhlich coupling. The model leaves out short-range forces, which can trap a carrier whatever its α.", "Here k is in the reciprocal vectors of the cell that is given.", "The remaining notes are on the crystal's structure and ground state.", "The gap in r²SCAN is typically 20 to 30% too narrow, by our tests."], "caution": "Some of these results are doubtful; see the notes after them.", "values": {"electron_frohlich_coupling": 6.67, "electron_polaron_binding_meV": null, "electron_polaron_mass_m_e": null, "hole_frohlich_coupling": 11.1, "hole_polaron_binding_meV": null, "hole_polaron_mass_m_e": null, "mean_longitudinal_polar_phonon_meV": 44}, "structure": {"origin_choice": 2, "cell": {"a": 12.159, "c": 14.443}, "sites": [["La", "16g", 0.1709, 0.4209, 0.875], ["La", "16h", 0, 0.0124, 0.3424], ["Si", "16h", 0, 0.1266, 0.0977], ["O", "8e", 0, 0.25, 0.1435], ["O", "16h", 0, 0.0264, 0.1742], ["O", "32i", 0.1164, 0.11, 0.044], ["S", "4a", 0, 0.75, 0.125], ["S", "4b", 0, 0.25, 0.375], ["S", "16f", 0.3506, 0, 0]], "relaxed_in": "r²SCAN", "starting_structure": "a measured one from the Crystallography Open Database"}, "ground_state": {"method": "r²SCAN", "program": "dft", "energy_above_hull_meV_per_atom": 0, "magnetic_order": "none"}, "notes_on_the_results": {"notes": ["ε∞ is 4.76 and ε₀ is 18.0, and 1/ε∞ − 1/ε₀, as a mean over directions, is 0.155. The longitudinal polar modes that screen most lie between 21 and 108 meV. One mean stands for them only roughly.", "Electrons, at Γ: the conductivity mass is 4.3, and α uses ⟨√m⟩² = 5.6. Summed over the polar modes, α is 6.67, and with a mean phonon of 44 meV the length √(ħ/2mω) is 3.9 Å. The polaron is bound by 338 meV, and its mass is 95. With the band's anisotropy, the coupling is taken to add to the polaron's mass as α = 7.55 would in a round band. By direction and band, the masses run from about 2.3 to 18 or more, so one mass stands for them only roughly. The polaron's binding and mass count as no value, since so strongly coupled a carrier may well trap itself and hop, which a large polaron's model doesn't describe.", "Holes, at a point near k = (0, 0, 0.53): the conductivity mass is 12, and α uses ⟨√m⟩² = 15. Summed over the polar modes, α is 11.07, and with a mean phonon of 44 meV the length √(ħ/2mω) is 2.4 Å. The polaron is bound by 704 meV, and its mass is 4000. With the band's anisotropy, the coupling is taken to add to the polaron's mass as α = 12.39 would in a round band. By direction and band, the masses run from about 7.0 to 26 or more, so one mass stands for them only roughly. The polaron's binding and mass count as no value, since so strongly coupled a carrier may well trap itself and hop, which a large polaron's model doesn't describe."]}, "run_times": {"this_property": ["r²SCAN DFPT Γ-point phonons, permittivity and Born charges with their ground state (64 atoms, 16 k-points, further k-points of its own for the field's response): 5.3 min on 16 vCPUs (AMD EPYC).", "r²SCAN single point with band energies, 2 runs (64 atoms, 2×2×2 k-mesh): 58 s (bands at 49 k-points) and 63 s (bands at 50 k-points) on 16 vCPUs (AMD EPYC).", "r²SCAN single point with band energies (64 atoms, 2×2×2 k-mesh, bands at 1 k-point): 27 s on 4 vCPUs (AMD EPYC).", "Together these used 2.0 vCPU-hours."]}}